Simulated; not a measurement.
{"formula": "CoTa2O6", "space_group": "P321", "property": "effective masses", "method": {"name": "r²SCAN+U without spin–orbit coupling or phonons, as the bare bands' conductivity masses, averaged over each edge's carriers at 300 K", "program": "The DFT code and BoltzTraP2 26.3.1"}, "notes": ["A carrier's mass is the harmonic mean over directions.", "The distance to the next band is the least at one k-point, among the states within 0.1 eV of the edge.", "A density-of-states mass is that of one band with both spins which would hold as many carriers.", "Spin–orbit coupling on its heavy atoms can change the masses markedly.", "The moments are held in their order, which a real crystal may have lost at 300 K. Another order, even of nearly the same energy, can halve or double a heavy mass.", "These masses can depend strongly on the U, and with the same U two codes differed by a quarter in one of our tests. Real carriers in such a crystal may hop as small polarons, which are left out.", "Coordinates of k are in the reciprocal axes of the conventional cell.", "The remaining notes are on the crystal's structure and ground state.", "In our tests on oxides, the gap in r²SCAN with a U missed measured ones by 0.5 eV on average, and was about as often too wide as too narrow.", "r²SCAN+U can choose the wrong magnetic order, or give one to a crystal that really has none."], "caution": "Some of these results are doubtful; see the notes after them.", "structure": {"cell": {"a": 8.715, "c": 4.56}, "sites": [["Co", "1a", 0, 0, 0], ["Co", "2d", "1/3", "2/3", 0.4943], ["Ta", "3e", 0.6394, 0, 0], ["Ta", "3f", 0.3054, 0, 0.5], ["O", "6g", 0.0992, 0.542, 0.7387], ["O", "6g", 0.1127, 0.8791, 0.7635], ["O", "6g", 0.2102, 0.7804, 0.2568]], "relaxed_in": "r²SCAN+U (U = 2.3 eV on Co)", "starting_structure": "a calculated one from the Alexandria database"}, "values": {"electron_mass_mₑ": 3.4, "electron_masses_by_direction_mₑ": {"in the ab plane": 15, "along c": 1.3}, "electron_density_of_states_mass_mₑ": 6.2, "effective_density_of_conduction_states_at_300_K_per_cm3": 3.9e+20, "conduction_bottom_at": "K", "distance_to_the_next_conduction_band_of_its_spin_eV": 0.05, "distance_to_the_conduction_bottom_of_the_other_spin_eV": 0.01, "hole_mass_mₑ": 9.5, "hole_masses_by_direction_mₑ": {"in the ab plane": 20, "along c": 4.7}, "hole_density_of_states_mass_mₑ": 9.6, "effective_density_of_valence_states_at_300_K_per_cm3": 7.4e+20, "valence_top_at": "near k = (0.31, 0.32, 0.26)", "distance_to_the_next_valence_band_of_its_spin_eV": 0.0, "distance_to_the_valence_top_of_the_other_spin_eV": 0.01}, "ground_state": {"method": "r²SCAN+U", "program": "dft", "energy_above_hull_meV_per_atom": 12, "magnetic_order": "ferrimagnetic", "kind_of_order_is_decided_in_this_method": false}, "notes_on_the_results": {"notes": ["The remaining notes are on the crystal's structure and ground state.", "The crystal lies 12 meV per atom above another structure of this formula, one from the Materials Project in space group P4_2/mnm.", "The magnetic order is undecided, since the lowest states are too close to rank with confidence."], "on_the_method": {"known_error": "We have no test on magnets or on bands as narrow as its electrons' and holes', whose masses depend strongly on the functional and the U, and whose real carriers often hop as small polarons."}}, "run_times": {"this_property": ["r²SCAN+U single point with band energies, 6 runs (27 atoms, 200 k-points, spin-polarised): from 34 s (bands at 1 k-point) to 3.3 min (bands at 320 k-points) on 16 vCPUs (AMD EPYC), summing to 12 min.", "BoltzTraP2, band interpolation and Boltzmann transport (27 atoms, 23 bands, 490 irreducible k-points): 10 s on 4 vCPUs (AMD EPYC).", "Together these used 3.1 vCPU-hours."]}}